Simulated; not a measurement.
{"material": "amorphous Y₀.₇P₀.₃O₁.₈ on GaN", "family": "amorphous insulators on GaN and silicon carbide", "design": {"channel": "GaN", "host": "Y", "guest": "P", "share": 0.3, "nitrogen": 0}, "what": "one periodic stack of amorphous Y₀.₇P₀.₃O₁.₈ and GaN(0001), with two interfaces", "formula": "Ga120Y28H18N120O81P12", "method": "Quenched from the melt with the learned potential PET-MAD, and partly relaxed in r²SCAN with the channel's inner planes held. The barriers use this stack's line-up, HSE06 edges for the channel, and dielectric-dependent PBE0 edges for the vibrating glass. The channel is two mirrored halves, whose backs are capped with hydrogen and face each other across a gap.", "check_against_measurements": {"summary": "Barriers for holes were compared with 18 photoemission values from three groups, mostly of simple oxides on GaN. A change of insulator within one group's values was 0.63 eV off, against 1.03 eV for predicting no change, but among the metal oxides alone it was hardly better than predicting no change. Barriers for electrons failed the same check (1.6 eV off, no better than no change), and oxynitrides, the interface's own dipole and the other properties are unchecked.", "properties": {"barrier for holes": {"bar": "missed, with an error in a change of 0.63 eV, where 0.5 was allowed and predicting no change gives 1.03", "least_change_taken_as_resolved": "0.65 eV"}}, "failed": {"barrier for electrons": "an error in a change of 1.63 eV, against a bar of 0.50 and 1.60 for predicting no change"}}, "known_limit": "Against 12 measured cases on GaN and SiC, ten of this method's conduction edges were within about 0.8 eV, as often high as low. MgO's was about 3 eV too low, and that of an oxide of Al and Ti 1.5 eV too high. So a change in the barrier for electrons between insulators was no better than predicting none.", "caveats": ["By our own rule, a cell is partly crystallised if its cations' strongest Bragg peak is over half a perfect crystal's. Glassy ones have 0.15 to 0.4 of it, and some lie between.", "The hybrid's gaps of these glasses can miss those of real films by about 2 eV either way. Silica's is 9.9 eV against a measured 8.9 (Afanas'ev and Stesmans, 2000), and MgO's barriers on GaN are 2.3 eV for holes and 0.1 for electrons, against a measured 1.2 and 2.8 (Supardan and colleagues, 2019)."], "quench_ps": 13.8, "partly_crystallised": false, "strongest_bragg_peak_of_the_cations": 0.193, "barriers_ev": {"electrons": 2.372, "holes": 1.532}, "r2scan_gap_at_one_k_point_ev": 2.035, "largest_force_left_ev_angstrom": 0.087, "structure_from_learned_potential": {"lattice_angstrom": [[9.567, 5.524, 0.0], [-9.567, 5.524, 0.0], [0.0, 0.0, 46.781]], "sites_fractional": [["Ga", 0.996, 0.494, 0.6028], ["Ga", 0.1663, 0.833, 0.6012], ["Ga", 0.0036, 0.0028, 0.6003], ["Ga", 0.1703, 0.3381, 0.6009], ["Ga", 0.3346, 0.6735, 0.6017], ["Ga", 0.3358, 0.1729, 0.6004], ["Ga", 0.5024, 0.5043, 0.6006], ["Ga", 0.6668, 0.836, 0.5996], ["Ga", 0.5003, 0.0019, 0.5923], ["Ga", 0.6659, 0.3346, 0.6002], ["Ga", 0.8374, 0.6627, 0.5992], ["Ga", 0.8335, 0.1651, 0.6007], ["N", 0.1636, 0.6646, 0.5876], ["N", 0.3324, 0.0019, 0.5864], ["N", 0.1686, 0.1701, 0.5864], ["N", 0.3358, 0.506, 0.5867], ["N", 0.501, 0.8354, 0.5852], ["N", 0.5012, 0.337, 0.5859], ["N", 0.6704, 0.6692, 0.5867], ["N", 0.8354, 0.0008, 0.5861], ["N", 0.6684, 0.1683, 0.5857], ["N", 0.8336, 0.4959, 0.5858], ["N", 0.0022, 0.8353, 0.5861], ["N", 0.0003, 0.3323, 0.5869], ["Ga", 0.1657, 0.6656, 0.5455], ["Ga", 0.3309, 0.0, 0.5438], ["Ga", 0.1666, 0.1674, 0.5447], ["Ga", 0.3336, 0.5006, 0.545], ["Ga", 0.4998, 0.8314, 0.5434], ["Ga", 0.5003, 0.3342, 0.5446], ["Ga", 0.6672, 0.6665, 0.5447], ["Ga", 0.834, 0.0003, 0.5446], ["Ga", 0.6691, 0.1689, 0.5436], ["Ga", 0.8341, 0.4996, 0.5445], ["Ga", 0.0002, 0.8337, 0.5446], ["Ga", 0.0006, 0.3339, 0.5451], ["N", 0.0, 0.5, 0.5306], ["N", 0.1667, 0.8333, 0.5306], ["N", 0.0, 0.0, 0.5306], ["N", 0.1667, 0.3333, 0.5306], ["N", 0.3333, 0.6667, 0.5306], ["N", 0.3333, 0.1667, 0.5306], ["N", 0.5, 0.5, 0.5306], ["N", 0.6667, 0.8333, 0.5306], ["N", 0.5, 0.0, 0.5306], ["N", 0.6667, 0.3333, 0.5306], ["N", 0.8333, 0.6667, 0.5306], ["N", 0.8333, 0.1667, 0.5306], ["Ga", 0.0, 0.5, 0.4887], ["Ga", 0.1667, 0.8333, 0.4887], ["Ga", 0.0, 0.0, 0.4887], ["Ga", 0.1667, 0.3333, 0.4887], ["Ga", 0.3333, 0.6667, 0.4887], ["Ga", 0.3333, 0.1667, 0.4887], ["Ga", 0.5, 0.5, 0.4887], ["Ga", 0.6667, 0.8333, 0.4887], ["Ga", 0.5, 0.0, 0.4887], ["Ga", 0.6667, 0.3333, 0.4887], ["Ga", 0.8333, 0.6667, 0.4887], ["Ga", 0.8333, 0.1667, 0.4887], ["N", 0.1667, 0.6667, 0.475], ["N", 0.3333, 1.0, 0.475], ["N", 0.1667, 0.1667, 0.475], ["N", 0.3333, 0.5, 0.475], ["N", 0.5, 0.8333, 0.475], ["N", 0.5, 0.3333, 0.475], ["N", 0.6667, 0.6667, 0.475], ["N", 0.8333, 1.0, 0.475], ["N", 0.6667, 0.1667, 0.475], ["N", 0.8333, 0.5, 0.475], ["N", 0.0, 0.8333, 0.475], ["N", 1.0, 0.3333, 0.475], ["Ga", 0.1667, 0.6667, 0.4332], ["Ga", 0.3333, 1.0, 0.4332], ["Ga", 0.1667, 0.1667, 0.4332], ["Ga", 0.3333, 0.5, 0.4332], ["Ga", 0.5, 0.8333, 0.4332], ["Ga", 0.5, 0.3333, 0.4332], ["Ga", 0.6667, 0.6667, 0.4332], ["Ga", 0.8333, 1.0, 0.4332], ["Ga", 0.6667, 0.1667, 0.4332], ["Ga", 0.8333, 0.5, 0.4332], ["Ga", 0.0, 0.8333, 0.4332], ["Ga", 1.0, 0.3333, 0.4332], ["N", 0.0, 0.5, 0.4195], ["N", 0.1667, 0.8333, 0.4195], ["N", 0.0, 0.0, 0.4195], ["N", 0.1667, 0.3333, 0.4195], ["N", 0.3333, 0.6667, 0.4195], ["N", 0.3333, 0.1667, 0.4195], ["N", 0.5, 0.5, 0.4195], ["N", 0.6667, 0.8333, 0.4195], ["N", 0.5, 0.0, 0.4195], ["N", 0.6667, 0.3333, 0.4195], ["N", 0.8333, 0.6667, 0.4195], ["N", 0.8333, 0.1667, 0.4195], ["Ga", 0.0, 0.5, 0.3777], ["Ga", 0.1667, 0.8333, 0.3777], ["Ga", 0.0, 0.0, 0.3777], ["Ga", 0.1667, 0.3333, 0.3777], ["Ga", 0.3333, 0.6667, 0.3777], ["Ga", 0.3333, 0.1667, 0.3777], ["Ga", 0.5, 0.5, 0.3777], ["Ga", 0.6667, 0.8333, 0.3777], ["Ga", 0.5, 0.0, 0.3777], ["Ga", 0.6667, 0.3333, 0.3777], ["Ga", 0.8333, 0.6667, 0.3777], ["Ga", 0.8333, 0.1667, 0.3777], ["N", 0.1667, 0.6667, 0.364], ["N", 0.3333, 1.0, 0.364], ["N", 0.1667, 0.1667, 0.364], ["N", 0.3333, 0.5, 0.364], ["N", 0.5, 0.8333, 0.364], ["N", 0.5, 0.3333, 0.364], ["N", 0.6667, 0.6667, 0.364], ["N", 0.8333, 1.0, 0.364], ["N", 0.6667, 0.1667, 0.364], ["N", 0.8333, 0.5, 0.364], ["N", 0.0, 0.8333, 0.364], ["N", 1.0, 0.3333, 0.364], ["H", 0.3333, 1.0, 0.3422], ["H", 0.1667, 0.1667, 0.3422], ["H", 0.3333, 0.5, 0.3422], ["H", 0.5, 0.8333, 0.3422], ["H", 0.6667, 0.6667, 0.3422], ["H", 0.6667, 0.1667, 0.3422], ["H", 0.8333, 0.5, 0.3422], ["H", 0.0, 0.8333, 0.3422], ["H", 1.0, 0.3333, 0.3422], ["Ga", 0.0141, 0.4991, 0.002], ["Ga", 0.1693, 0.8368, 0.999], ["Ga", 0.0003, 0.0018, 0.0015], ["Ga", 0.1628, 0.3378, 0.9983], ["Ga", 0.3127, 0.6511, 0.0012], ["Ga", 0.3328, 0.1673, 0.0018], ["Ga", 0.5033, 0.4997, 0.0084], ["Ga", 0.6647, 0.833, 0.9994], ["Ga", 0.5015, 0.9986, 0.999], ["Ga", 0.6696, 0.3302, 0.9975], ["Ga", 0.8369, 0.6634, 0.9983], ["Ga", 0.8364, 0.1759, 0.9967], ["N", 0.1652, 0.6755, 0.0163], ["N", 0.3357, 0.0021, 0.0134], ["N", 0.1664, 0.1706, 0.0142], ["N", 0.3349, 0.496, 0.014], ["N", 0.491, 0.8216, 0.012], ["N", 0.5035, 0.3326, 0.014], ["N", 0.6711, 0.6676, 0.0134], ["N", 0.8314, 0.0029, 0.0119], ["N", 0.6668, 0.1655, 0.0132], ["N", 0.8389, 0.4969, 0.0119], ["N", 0.9989, 0.8332, 0.013], ["N", 0.9989, 0.3275, 0.0156], ["Ga", 0.1662, 0.6682, 0.0568], ["Ga", 0.3337, 0.9993, 0.0552], ["Ga", 0.1664, 0.1677, 0.0555], ["Ga", 0.3311, 0.4989, 0.0565], ["Ga", 0.4987, 0.8321, 0.0547], ["Ga", 0.5009, 0.3309, 0.0564], ["Ga", 0.6699, 0.6694, 0.0561], ["Ga", 0.8336, 0.0022, 0.0546], ["Ga", 0.6676, 0.1667, 0.0546], ["Ga", 0.834, 0.4991, 0.0545], ["Ga", 0.0005, 0.8331, 0.055], ["Ga", 0.9992, 0.3315, 0.0561], ["N", 0.0, 0.5, 0.0692], ["N", 0.1667, 0.8333, 0.0692], ["N", 0.0, 0.0, 0.0692], ["N", 0.1667, 0.3333, 0.0692], ["N", 0.3333, 0.6667, 0.0692], ["N", 0.3333, 0.1667, 0.0692], ["N", 0.5, 0.5, 0.0692], ["N", 0.6667, 0.8333, 0.0692], ["N", 0.5, 0.0, 0.0692], ["N", 0.6667, 0.3333, 0.0692], ["N", 0.8333, 0.6667, 0.0692], ["N", 0.8333, 0.1667, 0.0692], ["Ga", 0.0, 0.5, 0.111], ["Ga", 0.1667, 0.8333, 0.111], ["Ga", 0.0, 0.0, 0.111], ["Ga", 0.1667, 0.3333, 0.111], ["Ga", 0.3333, 0.6667, 0.111], ["Ga", 0.3333, 0.1667, 0.111], ["Ga", 0.5, 0.5, 0.111], ["Ga", 0.6667, 0.8333, 0.111], ["Ga", 0.5, 0.0, 0.111], ["Ga", 0.6667, 0.3333, 0.111], ["Ga", 0.8333, 0.6667, 0.111], ["Ga", 0.8333, 0.1667, 0.111], ["N", 0.1667, 0.6667, 0.1247], ["N", 0.3333, 1.0, 0.1247], ["N", 0.1667, 0.1667, 0.1247], ["N", 0.3333, 0.5, 0.1247], ["N", 0.5, 0.8333, 0.1247], ["N", 0.5, 0.3333, 0.1247], ["N", 0.6667, 0.6667, 0.1247], ["N", 0.8333, 1.0, 0.1247], ["N", 0.6667, 0.1667, 0.1247], ["N", 0.8333, 0.5, 0.1247], ["N", 0.0, 0.8333, 0.1247], ["N", 1.0, 0.3333, 0.1247], ["Ga", 0.1667, 0.6667, 0.1666], ["Ga", 0.3333, 1.0, 0.1666], ["Ga", 0.1667, 0.1667, 0.1666], ["Ga", 0.3333, 0.5, 0.1666], ["Ga", 0.5, 0.8333, 0.1666], ["Ga", 0.5, 0.3333, 0.1666], ["Ga", 0.6667, 0.6667, 0.1666], ["Ga", 0.8333, 1.0, 0.1666], ["Ga", 0.6667, 0.1667, 0.1666], ["Ga", 0.8333, 0.5, 0.1666], ["Ga", 0.0, 0.8333, 0.1666], ["Ga", 1.0, 0.3333, 0.1666], ["N", 0.0, 0.5, 0.1802], ["N", 0.1667, 0.8333, 0.1802], ["N", 0.0, 0.0, 0.1802], ["N", 0.1667, 0.3333, 0.1802], ["N", 0.3333, 0.6667, 0.1802], ["N", 0.3333, 0.1667, 0.1802], ["N", 0.5, 0.5, 0.1802], ["N", 0.6667, 0.8333, 0.1802], ["N", 0.5, 0.0, 0.1802], ["N", 0.6667, 0.3333, 0.1802], ["N", 0.8333, 0.6667, 0.1802], ["N", 0.8333, 0.1667, 0.1802], ["Ga", 0.0, 0.5, 0.2221], ["Ga", 0.1667, 0.8333, 0.2221], ["Ga", 0.0, 0.0, 0.2221], ["Ga", 0.1667, 0.3333, 0.2221], ["Ga", 0.3333, 0.6667, 0.2221], ["Ga", 0.3333, 0.1667, 0.2221], ["Ga", 0.5, 0.5, 0.2221], ["Ga", 0.6667, 0.8333, 0.2221], ["Ga", 0.5, 0.0, 0.2221], ["Ga", 0.6667, 0.3333, 0.2221], ["Ga", 0.8333, 0.6667, 0.2221], ["Ga", 0.8333, 0.1667, 0.2221], ["N", 0.1667, 0.6667, 0.2358], ["N", 0.3333, 1.0, 0.2358], ["N", 0.1667, 0.1667, 0.2358], ["N", 0.3333, 0.5, 0.2358], ["N", 0.5, 0.8333, 0.2358], ["N", 0.5, 0.3333, 0.2358], ["N", 0.6667, 0.6667, 0.2358], ["N", 0.8333, 1.0, 0.2358], ["N", 0.6667, 0.1667, 0.2358], ["N", 0.8333, 0.5, 0.2358], ["N", 0.0, 0.8333, 0.2358], ["N", 1.0, 0.3333, 0.2358], ["H", 0.3333, 1.0, 0.2576], ["H", 0.1667, 0.1667, 0.2576], ["H", 0.3333, 0.5, 0.2576], ["H", 0.5, 0.8333, 0.2576], ["H", 0.6667, 0.6667, 0.2576], ["H", 0.6667, 0.1667, 0.2576], ["H", 0.8333, 0.5, 0.2576], ["H", 0.0, 0.8333, 0.2576], ["H", 1.0, 0.3333, 0.2576], ["O", 0.8219, 0.1578, 0.6397], ["O", 0.7245, 0.3056, 0.7396], ["O", 0.1157, 0.1269, 0.6961], ["Y", 0.3424, 0.5323, 0.6624], ["O", 0.9608, 0.5364, 0.8659], ["O", 0.0427, 0.3133, 0.8903], ["Y", 0.5067, 0.3408, 0.666], ["Y", 0.7405, 0.1687, 0.8037], ["O", 0.9746, 0.4755, 0.6421], ["Y", 0.6142, 0.9082, 0.678], ["Y", 0.402, 0.1675, 0.8059], ["O", 0.8655, 0.2449, 0.9601], ["P", 0.6651, 0.7966, 0.9294], ["P", 0.1832, 0.0065, 0.7649], ["O", 0.1609, 0.5126, 0.9762], ["O", 0.1731, 0.9989, 0.7979], ["O", 0.8322, 0.8213, 0.762], ["Y", 0.3588, 0.8617, 0.9295], ["Y", 0.512, 0.1101, 0.7291], ["Y", 0.9762, 0.7689, 0.8025], ["O", 0.1702, 0.8414, 0.6404], ["O", 0.6371, 0.3039, 0.8141], ["O", 0.4204, 0.698, 0.7045], ["P", 0.4663, 0.9304, 0.8441], ["O", 0.2357, 0.5945, 0.8555], ["Y", 0.3162, 0.0916, 0.8892], ["O", 0.9293, 0.3521, 0.7877], ["O", 0.2695, 0.506, 0.7983], ["O", 0.6644, 0.8421, 0.6387], ["O", 0.158, 0.2795, 0.9574], ["O", 0.6135, 0.0944, 0.6911], ["Y", 0.6642, 0.4905, 0.9305], ["O", 0.156, 0.861, 0.7569], ["P", 0.6733, 0.4543, 0.8204], ["O", 0.1302, 0.697, 0.8097], ["O", 0.7675, 0.8067, 0.8125], ["O", 0.2845, 0.63, 0.9221], ["O", 0.9151, 0.5474, 0.7292], ["O", 0.2095, 0.7211, 0.6958], ["O", 0.2332, 0.6297, 0.7441], ["O", 0.3862, 0.163, 0.7001], ["O", 0.5763, 0.6342, 0.9262], ["O", 0.8072, 0.8492, 0.914], ["O", 0.5218, 0.9945, 0.961], ["O", 0.8472, 0.6404, 0.8977], ["Y", 0.0047, 0.8046, 0.9321], ["Y", 0.002, 0.4074, 0.7423], ["P", 0.8951, 0.5285, 0.8949], ["O", 0.7141, 0.4251, 0.6945], ["O", 0.3544, 0.9789, 0.8392], ["O", 0.8302, 0.6528, 0.9593], ["Y", 0.8293, 0.8465, 0.8641], ["O", 0.3978, 0.8742, 0.7328], ["P", 0.3092, 0.7282, 0.7184], ["O", 0.6712, 0.5031, 0.742], ["O", 0.901, 0.2553, 0.8446], ["O", 0.6051, 0.7384, 0.859], ["O", 0.046, 0.014, 0.9615], ["O", 0.6402, 0.4579, 0.8544], ["O", 0.3335, 0.1282, 0.7573], ["O", 0.7876, 0.1462, 0.8936], ["Y", 0.5554, 0.6096, 0.7302], ["Y", 0.0948, 0.4342, 0.9311], ["O", 0.6131, 0.0498, 0.8425], ["O", 0.4817, 0.3625, 0.8974], ["Y", 0.4123, 0.649, 0.886], ["O", 0.0037, 0.5701, 0.9193], ["O", 0.9739, 0.3295, 0.6984], ["O", 0.2708, 0.2795, 0.7988], ["O", 0.0087, 0.0056, 0.6403], ["P", 0.7414, 0.8517, 0.7825], ["O", 0.3595, 0.7032, 0.64], ["Y", 0.9216, 0.9273, 0.7184], ["O", 0.9963, 0.8314, 0.6883], ["Y", 0.6769, 0.17, 0.9306], ["O", 0.7725, 0.0022, 0.7825], ["O", 0.3116, 0.174, 0.9622], ["O", 0.4959, 0.0506, 0.7819], ["Y", 0.3209, 0.815, 0.7806], ["O", 0.8313, 0.0082, 0.6889], ["O", 0.177, 0.8265, 0.9601], ["P", 0.1739, 0.151, 0.949], ["O", 0.1784, 0.3515, 0.6405], ["O", 0.4415, 0.82, 0.8203], ["O", 0.4022, 0.2419, 0.8512], ["O", 0.0034, 0.8218, 0.8461], ["O", 0.4153, 0.4729, 0.8576], ["Y", 0.5022, 0.6424, 0.82], ["O", 0.5697, 0.4861, 0.8062], ["Y", 0.1954, 0.0165, 0.6678], ["Y", 0.029, 0.664, 0.666], ["O", 0.4144, 0.8532, 0.8729], ["O", 0.1815, 0.8686, 0.8999], ["O", 0.6984, 0.7517, 0.6998], ["O", 0.5742, 0.8518, 0.9168], ["O", 0.6516, 0.3161, 0.6389], ["O", 0.6991, 0.8382, 0.961], ["Y", 0.1635, 0.7542, 0.8588], ["O", 0.7657, 0.3897, 0.9036], ["O", 0.0878, 0.0501, 0.751], ["O", 0.4147, 0.4396, 0.6986], ["O", 0.5847, 0.7487, 0.7746], ["O", 0.5, 0.5047, 0.6402], ["Y", 0.0659, 0.4661, 0.826], ["O", 0.3953, 0.4478, 0.7594], ["O", 0.1731, 0.1272, 0.9173], ["O", 0.341, 0.1773, 0.6395], ["O", 0.9364, 0.0708, 0.8668], ["O", 0.6407, 0.3285, 0.9592], ["O", 0.8244, 0.5539, 0.8155], ["P", 0.7567, 0.4499, 0.7268], ["Y", 0.0041, 0.1878, 0.6662], ["Y", 0.2777, 0.2568, 0.7248], ["O", 0.145, 0.3269, 0.7578], ["P", 0.9151, 0.1947, 0.8745], ["O", 0.4654, 0.0784, 0.9114], ["Y", 0.8202, 0.8047, 0.6585], ["P", 0.2673, 0.3877, 0.7796], ["O", 0.8562, 0.6562, 0.6383], ["Y", 0.7895, 0.2923, 0.6687], ["P", 0.481, 0.3861, 0.8655]]}, "structure_after_r2scan": {"lattice_angstrom": [[9.567, 5.524, 0.0], [-9.567, 5.524, 0.0], [0.0, 0.0, 46.781]], "sites_fractional": [["Ga", 0.9954, 0.4937, 0.6028], ["Ga", 0.1644, 0.8308, 0.6015], ["Ga", 0.0034, 0.0021, 0.6001], ["Ga", 0.1698, 0.3377, 0.6005], ["Ga", 0.3343, 0.6725, 0.6016], ["Ga", 0.3344, 0.1711, 0.6004], ["Ga", 0.5017, 0.5032, 0.6004], ["Ga", 0.6658, 0.8358, 0.5994], ["Ga", 0.4999, 0.0014, 0.5924], ["Ga", 0.6654, 0.3329, 0.6], ["Ga", 0.8361, 0.6618, 0.5993], ["Ga", 0.8342, 0.1652, 0.6001], ["N", 0.1632, 0.6639, 0.5876], ["N", 0.3312, 0.0003, 0.5866], ["N", 0.1683, 0.1698, 0.5863], ["N", 0.3357, 0.5054, 0.5865], ["N", 0.5002, 0.8348, 0.5851], ["N", 0.5004, 0.3356, 0.586], ["N", 0.6696, 0.6688, 0.5867], ["N", 0.8352, 0.0002, 0.586], ["N", 0.6683, 0.1674, 0.5855], ["N", 0.8329, 0.4954, 0.5858], ["N", 0.0014, 0.8342, 0.5862], ["N", 0.0007, 0.3329, 0.5866], ["Ga", 0.1655, 0.6655, 0.5456], ["Ga", 0.3307, 0.9998, 0.544], ["Ga", 0.1665, 0.1675, 0.5447], ["Ga", 0.3335, 0.5006, 0.545], ["Ga", 0.4997, 0.8314, 0.5434], ["Ga", 0.5002, 0.3341, 0.5446], ["Ga", 0.6672, 0.6665, 0.5448], ["Ga", 0.8341, 0.0002, 0.5446], ["Ga", 0.669, 0.1687, 0.5436], ["Ga", 0.8341, 0.4995, 0.5446], ["Ga", 0.0001, 0.8336, 0.5447], ["Ga", 0.0007, 0.3343, 0.545], ["N", 0.0, 0.5, 0.5306], ["N", 0.1667, 0.8333, 0.5306], ["N", 0.0, 0.0, 0.5306], ["N", 0.1667, 0.3333, 0.5306], ["N", 0.3333, 0.6667, 0.5306], ["N", 0.3333, 0.1667, 0.5306], ["N", 0.5, 0.5, 0.5306], ["N", 0.6667, 0.8333, 0.5306], ["N", 0.5, 0.0, 0.5306], ["N", 0.6667, 0.3333, 0.5306], ["N", 0.8333, 0.6667, 0.5306], ["N", 0.8333, 0.1667, 0.5306], ["Ga", 0.0, 0.5, 0.4887], ["Ga", 0.1667, 0.8333, 0.4887], ["Ga", 0.0, 0.0, 0.4887], ["Ga", 0.1667, 0.3333, 0.4887], ["Ga", 0.3333, 0.6667, 0.4887], ["Ga", 0.3333, 0.1667, 0.4887], ["Ga", 0.5, 0.5, 0.4887], ["Ga", 0.6667, 0.8333, 0.4887], ["Ga", 0.5, 0.0, 0.4887], ["Ga", 0.6667, 0.3333, 0.4887], ["Ga", 0.8333, 0.6667, 0.4887], ["Ga", 0.8333, 0.1667, 0.4887], ["N", 0.1667, 0.6667, 0.475], ["N", 0.3333, 1.0, 0.475], ["N", 0.1667, 0.1667, 0.475], ["N", 0.3333, 0.5, 0.475], ["N", 0.5, 0.8333, 0.475], ["N", 0.5, 0.3333, 0.475], ["N", 0.6667, 0.6667, 0.475], ["N", 0.8333, 1.0, 0.475], ["N", 0.6667, 0.1667, 0.475], ["N", 0.8333, 0.5, 0.475], ["N", 0.0, 0.8333, 0.475], ["N", 1.0, 0.3333, 0.475], ["Ga", 0.1667, 0.6667, 0.4332], ["Ga", 0.3333, 1.0, 0.4332], ["Ga", 0.1667, 0.1667, 0.4332], ["Ga", 0.3333, 0.5, 0.4332], ["Ga", 0.5, 0.8333, 0.4332], ["Ga", 0.5, 0.3333, 0.4332], ["Ga", 0.6667, 0.6667, 0.4332], ["Ga", 0.8333, 1.0, 0.4332], ["Ga", 0.6667, 0.1667, 0.4332], ["Ga", 0.8333, 0.5, 0.4332], ["Ga", 0.0, 0.8333, 0.4332], ["Ga", 1.0, 0.3333, 0.4332], ["N", 0.0, 0.5, 0.4195], ["N", 0.1667, 0.8333, 0.4195], ["N", 0.0, 0.0, 0.4195], ["N", 0.1667, 0.3333, 0.4195], ["N", 0.3333, 0.6667, 0.4195], ["N", 0.3333, 0.1667, 0.4195], ["N", 0.5, 0.5, 0.4195], ["N", 0.6667, 0.8333, 0.4195], ["N", 0.5, 0.0, 0.4195], ["N", 0.6667, 0.3333, 0.4195], ["N", 0.8333, 0.6667, 0.4195], ["N", 0.8333, 0.1667, 0.4195], ["Ga", 0.0, 0.5, 0.3777], ["Ga", 0.1667, 0.8333, 0.3777], ["Ga", 0.0, 0.0, 0.3777], ["Ga", 0.1667, 0.3333, 0.3777], ["Ga", 0.3333, 0.6667, 0.3777], ["Ga", 0.3333, 0.1667, 0.3777], ["Ga", 0.5, 0.5, 0.3777], ["Ga", 0.6667, 0.8333, 0.3777], ["Ga", 0.5, 0.0, 0.3777], ["Ga", 0.6667, 0.3333, 0.3777], ["Ga", 0.8333, 0.6667, 0.3777], ["Ga", 0.8333, 0.1667, 0.3777], ["N", 0.1667, 0.6667, 0.364], ["N", 0.3333, 1.0, 0.364], ["N", 0.1667, 0.1667, 0.364], ["N", 0.3333, 0.5, 0.364], ["N", 0.5, 0.8333, 0.364], ["N", 0.5, 0.3333, 0.364], ["N", 0.6667, 0.6667, 0.364], ["N", 0.8333, 1.0, 0.364], ["N", 0.6667, 0.1667, 0.364], ["N", 0.8333, 0.5, 0.364], ["N", 0.0, 0.8333, 0.364], ["N", 1.0, 0.3333, 0.364], ["H", 0.3333, 1.0, 0.3422], ["H", 0.1667, 0.1667, 0.3422], ["H", 0.3333, 0.5, 0.3422], ["H", 0.5, 0.8333, 0.3422], ["H", 0.6667, 0.6667, 0.3422], ["H", 0.6667, 0.1667, 0.3422], ["H", 0.8333, 0.5, 0.3422], ["H", 0.0, 0.8333, 0.3422], ["H", 1.0, 0.3333, 0.3422], ["Ga", 0.0142, 0.4998, 0.0015], ["Ga", 0.1692, 0.8365, 0.9988], ["Ga", 0.0002, 0.0019, 0.0012], ["Ga", 0.1625, 0.3376, 0.9981], ["Ga", 0.3124, 0.6514, 0.0008], ["Ga", 0.3327, 0.1676, 0.0015], ["Ga", 0.5031, 0.5005, 0.0079], ["Ga", 0.6651, 0.834, 0.9994], ["Ga", 0.5013, 0.999, 0.9986], ["Ga", 0.6695, 0.3308, 0.9973], ["Ga", 0.837, 0.6639, 0.9981], ["Ga", 0.8366, 0.1772, 0.9965], ["N", 0.1653, 0.6754, 0.0163], ["N", 0.3356, 0.0024, 0.0132], ["N", 0.1663, 0.1704, 0.0141], ["N", 0.3341, 0.4961, 0.0139], ["N", 0.4915, 0.8224, 0.0119], ["N", 0.5031, 0.333, 0.0138], ["N", 0.6712, 0.6685, 0.0133], ["N", 0.8321, 0.0038, 0.012], ["N", 0.6669, 0.1659, 0.0131], ["N", 0.839, 0.4975, 0.0119], ["N", 0.9994, 0.8338, 0.0128], ["N", 0.9996, 0.3286, 0.0154], ["Ga", 0.1661, 0.6683, 0.0566], ["Ga", 0.3336, 0.9993, 0.055], ["Ga", 0.1663, 0.1676, 0.0554], ["Ga", 0.331, 0.499, 0.0563], ["Ga", 0.4984, 0.8321, 0.0545], ["Ga", 0.5008, 0.331, 0.0561], ["Ga", 0.6699, 0.6695, 0.0559], ["Ga", 0.8338, 0.0025, 0.0545], ["Ga", 0.6674, 0.1667, 0.0545], ["Ga", 0.8342, 0.4992, 0.0543], ["Ga", 0.0006, 0.8332, 0.0548], ["Ga", 0.9993, 0.3317, 0.0559], ["N", 0.0, 0.5, 0.0692], ["N", 0.1667, 0.8333, 0.0692], ["N", 0.0, 0.0, 0.0692], ["N", 0.1667, 0.3333, 0.0692], ["N", 0.3333, 0.6667, 0.0692], ["N", 0.3333, 0.1667, 0.0692], ["N", 0.5, 0.5, 0.0692], ["N", 0.6667, 0.8333, 0.0692], ["N", 0.5, 0.0, 0.0692], ["N", 0.6667, 0.3333, 0.0692], ["N", 0.8333, 0.6667, 0.0692], ["N", 0.8333, 0.1667, 0.0692], ["Ga", 0.0, 0.5, 0.111], ["Ga", 0.1667, 0.8333, 0.111], ["Ga", 0.0, 0.0, 0.111], ["Ga", 0.1667, 0.3333, 0.111], ["Ga", 0.3333, 0.6667, 0.111], ["Ga", 0.3333, 0.1667, 0.111], ["Ga", 0.5, 0.5, 0.111], ["Ga", 0.6667, 0.8333, 0.111], ["Ga", 0.5, 0.0, 0.111], ["Ga", 0.6667, 0.3333, 0.111], ["Ga", 0.8333, 0.6667, 0.111], ["Ga", 0.8333, 0.1667, 0.111], ["N", 0.1667, 0.6667, 0.1247], ["N", 0.3333, 1.0, 0.1247], ["N", 0.1667, 0.1667, 0.1247], ["N", 0.3333, 0.5, 0.1247], ["N", 0.5, 0.8333, 0.1247], ["N", 0.5, 0.3333, 0.1247], ["N", 0.6667, 0.6667, 0.1247], ["N", 0.8333, 1.0, 0.1247], ["N", 0.6667, 0.1667, 0.1247], ["N", 0.8333, 0.5, 0.1247], ["N", 0.0, 0.8333, 0.1247], ["N", 1.0, 0.3333, 0.1247], ["Ga", 0.1667, 0.6667, 0.1666], ["Ga", 0.3333, 1.0, 0.1666], ["Ga", 0.1667, 0.1667, 0.1666], ["Ga", 0.3333, 0.5, 0.1666], ["Ga", 0.5, 0.8333, 0.1666], ["Ga", 0.5, 0.3333, 0.1666], ["Ga", 0.6667, 0.6667, 0.1666], ["Ga", 0.8333, 1.0, 0.1666], ["Ga", 0.6667, 0.1667, 0.1666], ["Ga", 0.8333, 0.5, 0.1666], ["Ga", 0.0, 0.8333, 0.1666], ["Ga", 1.0, 0.3333, 0.1666], ["N", 0.0, 0.5, 0.1802], ["N", 0.1667, 0.8333, 0.1802], ["N", 0.0, 0.0, 0.1802], ["N", 0.1667, 0.3333, 0.1802], ["N", 0.3333, 0.6667, 0.1802], ["N", 0.3333, 0.1667, 0.1802], ["N", 0.5, 0.5, 0.1802], ["N", 0.6667, 0.8333, 0.1802], ["N", 0.5, 0.0, 0.1802], ["N", 0.6667, 0.3333, 0.1802], ["N", 0.8333, 0.6667, 0.1802], ["N", 0.8333, 0.1667, 0.1802], ["Ga", 0.0, 0.5, 0.2221], ["Ga", 0.1667, 0.8333, 0.2221], ["Ga", 0.0, 0.0, 0.2221], ["Ga", 0.1667, 0.3333, 0.2221], ["Ga", 0.3333, 0.6667, 0.2221], ["Ga", 0.3333, 0.1667, 0.2221], ["Ga", 0.5, 0.5, 0.2221], ["Ga", 0.6667, 0.8333, 0.2221], ["Ga", 0.5, 0.0, 0.2221], ["Ga", 0.6667, 0.3333, 0.2221], ["Ga", 0.8333, 0.6667, 0.2221], ["Ga", 0.8333, 0.1667, 0.2221], ["N", 0.1667, 0.6667, 0.2358], ["N", 0.3333, 1.0, 0.2358], ["N", 0.1667, 0.1667, 0.2358], ["N", 0.3333, 0.5, 0.2358], ["N", 0.5, 0.8333, 0.2358], ["N", 0.5, 0.3333, 0.2358], ["N", 0.6667, 0.6667, 0.2358], ["N", 0.8333, 1.0, 0.2358], ["N", 0.6667, 0.1667, 0.2358], ["N", 0.8333, 0.5, 0.2358], ["N", 0.0, 0.8333, 0.2358], ["N", 1.0, 0.3333, 0.2358], ["H", 0.3333, 1.0, 0.2576], ["H", 0.1667, 0.1667, 0.2576], ["H", 0.3333, 0.5, 0.2576], ["H", 0.5, 0.8333, 0.2576], ["H", 0.6667, 0.6667, 0.2576], ["H", 0.6667, 0.1667, 0.2576], ["H", 0.8333, 0.5, 0.2576], ["H", 0.0, 0.8333, 0.2576], ["H", 1.0, 0.3333, 0.2576], ["O", 0.8277, 0.1621, 0.639], ["O", 0.7244, 0.3069, 0.7379], ["O", 0.1146, 0.1235, 0.6959], ["Y", 0.3405, 0.5292, 0.6624], ["O", 0.9565, 0.536, 0.8654], ["O", 0.0425, 0.3127, 0.8901], ["Y", 0.5039, 0.3368, 0.6656], ["Y", 0.739, 0.168, 0.8038], ["O", 0.972, 0.476, 0.642], ["Y", 0.6087, 0.9005, 0.6787], ["Y", 0.3992, 0.1648, 0.8056], ["O", 0.8649, 0.2475, 0.9599], ["P", 0.662, 0.7954, 0.9298], ["P", 0.1806, 0.0037, 0.7646], ["O", 0.161, 0.5151, 0.9755], ["O", 0.172, 0.9957, 0.7976], ["O", 0.8262, 0.8195, 0.7613], ["Y", 0.3567, 0.8617, 0.9289], ["Y", 0.5112, 0.1081, 0.7291], ["Y", 0.9725, 0.77, 0.8024], ["O", 0.1624, 0.8346, 0.6407], ["O", 0.6337, 0.3034, 0.8135], ["O", 0.4103, 0.6905, 0.7046], ["P", 0.4634, 0.9293, 0.8441], ["O", 0.2331, 0.5948, 0.855], ["Y", 0.3158, 0.0933, 0.889], ["O", 0.9255, 0.3504, 0.7874], ["O", 0.2651, 0.5026, 0.798], ["O", 0.6623, 0.8437, 0.6384], ["O", 0.1567, 0.2791, 0.9574], ["O", 0.6104, 0.0888, 0.691], ["Y", 0.6634, 0.4912, 0.9304], ["O", 0.152, 0.8583, 0.7562], ["P", 0.6703, 0.4542, 0.8196], ["O", 0.1262, 0.697, 0.8096], ["O", 0.7635, 0.8082, 0.8119], ["O", 0.2795, 0.6297, 0.9213], ["O", 0.9162, 0.5473, 0.7264], ["O", 0.2077, 0.7266, 0.6957], ["O", 0.2248, 0.6285, 0.7439], ["O", 0.386, 0.1612, 0.6999], ["O", 0.5732, 0.6324, 0.9283], ["O", 0.802, 0.8454, 0.9139], ["O", 0.5189, 0.9943, 0.9606], ["O", 0.8438, 0.6394, 0.8974], ["Y", 0.0043, 0.8036, 0.9316], ["Y", 0.9978, 0.4048, 0.742], ["P", 0.8918, 0.5279, 0.8944], ["O", 0.7143, 0.426, 0.6928], ["O", 0.3522, 0.9784, 0.8392], ["O", 0.8302, 0.6538, 0.9592], ["Y", 0.8245, 0.8453, 0.8641], ["O", 0.3963, 0.8717, 0.7328], ["P", 0.3035, 0.7266, 0.7185], ["O", 0.6738, 0.5062, 0.7402], ["O", 0.8999, 0.2554, 0.8446], ["O", 0.6012, 0.7361, 0.8585], ["O", 0.0448, 0.0135, 0.9611], ["O", 0.6382, 0.4595, 0.8537], ["O", 0.331, 0.1243, 0.7568], ["O", 0.7872, 0.1475, 0.8936], ["Y", 0.5521, 0.6077, 0.7299], ["Y", 0.0924, 0.4349, 0.9307], ["O", 0.6105, 0.0477, 0.8423], ["O", 0.483, 0.3661, 0.897], ["Y", 0.4075, 0.6475, 0.8853], ["O", 0.0012, 0.5709, 0.9187], ["O", 0.9728, 0.3265, 0.698], ["O", 0.2678, 0.2761, 0.7978], ["O", 0.0088, 0.0051, 0.6399], ["P", 0.7363, 0.8509, 0.7819], ["O", 0.3593, 0.7, 0.6398], ["Y", 0.9182, 0.9285, 0.7183], ["O", 0.9893, 0.8299, 0.6883], ["Y", 0.6751, 0.17, 0.9303], ["O", 0.7672, 0.0012, 0.7811], ["O", 0.3103, 0.1734, 0.962], ["O", 0.4944, 0.0497, 0.7818], ["Y", 0.3173, 0.8146, 0.7806], ["O", 0.8302, 0.0067, 0.6877], ["O", 0.1756, 0.825, 0.9598], ["P", 0.1725, 0.1511, 0.9489], ["O", 0.178, 0.3512, 0.6399], ["O", 0.4374, 0.8189, 0.8203], ["O", 0.4017, 0.2424, 0.851], ["O", 0.9971, 0.8192, 0.846], ["O", 0.4122, 0.4718, 0.8571], ["Y", 0.498, 0.6412, 0.8194], ["O", 0.5665, 0.4857, 0.8054], ["Y", 0.1936, 0.0111, 0.6681], ["Y", 0.0191, 0.6584, 0.6672], ["O", 0.4118, 0.8522, 0.8729], ["O", 0.1807, 0.8705, 0.8997], ["O", 0.6896, 0.7529, 0.6992], ["O", 0.5702, 0.8477, 0.9166], ["O", 0.6473, 0.3079, 0.6385], ["O", 0.6996, 0.8446, 0.961], ["Y", 0.1598, 0.754, 0.8584], ["O", 0.7634, 0.3888, 0.9031], ["O", 0.0854, 0.0479, 0.751], ["O", 0.4135, 0.4365, 0.6983], ["O", 0.5794, 0.7474, 0.7741], ["O", 0.4968, 0.5007, 0.6398], ["Y", 0.0633, 0.4658, 0.8253], ["O", 0.3916, 0.4472, 0.7589], ["O", 0.1733, 0.1305, 0.9171], ["O", 0.3363, 0.1721, 0.6394], ["O", 0.9339, 0.0702, 0.8667], ["O", 0.6403, 0.3295, 0.959], ["O", 0.8211, 0.5534, 0.8142], ["P", 0.7573, 0.451, 0.725], ["Y", 0.006, 0.1873, 0.6659], ["Y", 0.2765, 0.2537, 0.7246], ["O", 0.1415, 0.3249, 0.7572], ["P", 0.914, 0.1948, 0.8744], ["O", 0.4655, 0.0787, 0.9107], ["Y", 0.8188, 0.8073, 0.6582], ["P", 0.2635, 0.3853, 0.7791], ["O", 0.8512, 0.6554, 0.6383], ["Y", 0.7862, 0.2858, 0.6686], ["P", 0.4799, 0.3872, 0.8651]]}, "definitions": "The barrier for holes is the channel's valence edge less the insulator's, and that for electrons is the insulator's conduction edge less the channel's. By our own rule, the glass's valence edge passes over one filled level for every 20 anions, which in oxides usually puts it 0.2 to 0.7 eV under the highest, and with nitrogen can put it further. Its conduction edge passes over up to as many empty levels that are spread over fewer than ten atoms.", "run_times": ["r²SCAN and HSE06 on the channel's crystal (4 atoms): 11 s on 16 vCPUs (Intel Xeon).", "melt, quench and vibrations of the glass with PET-MAD, 6 runs (101 atoms): 1,452 to 2,289 s each on 4 vCPUs (AMD EPYC).", "r²SCAN relaxation of the glass in the DFT code, 6 runs (101 atoms): 129 to 437 s each on 16 vCPUs (AMD EPYC).", "levels of the glass in the DFT code, once with HSE06 and twice with dielectric-dependent PBE0, 6 runs (101 atoms): 184 to 382 s each on 16 vCPUs (AMD EPYC).", "melt and quench of the insulator on the channel with PET-MAD, 10 runs (289 atoms): 930 to 1,934 s each on 16 vCPUs (AMD EPYC, Intel Xeon).", "r²SCAN relaxation of the stack in the DFT code, 10 runs (379 atoms): 433 to 1,016 s each on 16 vCPUs (AMD EPYC, Intel Xeon)."]}